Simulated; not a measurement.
{"stack_from_the_bottom_up": "PtSi(010) | about 7.5 F atoms per nm² | PtSi(010)", "subject": "The electrical resistance and the adhesion of a join that holds foreign atoms, such as an etch, a precursor or the air leaves, as at the floor of a via in a chip's wiring.", "series": ["Conductors on both sides of about 7.5 F atoms per nm² (what changes is the conductor)", "About 7.5 foreign atoms per nm² between two crystals of PtSi(010) (what changes is their element)"], "method": {"structure": "Plane-wave PAW r²SCAN in our DFT code, at 0 K, with a smooth cutoff centred on 570 eV and no spin–orbit coupling. The slab has 119 atoms and 67 Å², with vacuum beyond it and a dipole correction. Its crystals share one plane lattice, at which each bulk was relaxed along the normal. Each lead's outer planes keep that bulk's spacing, and the upper ones move as one block. The rest was relaxed with 12 k-points in the plane and 0.2 eV of Gaussian smearing, without spin.", "search": "The learned potentials PET-MAD-XS and PET-MAD proposed forms, in 1,440 relaxations and short anneals. Those varied each crystal's translation and twin, the foreign atoms' places, those of a compound's unlike atoms, and the number of each lead's atoms at its face (by whole formula units), which come from or go to its bulk. 2 of 4 independent searches ended within 0.01 J/m² of PET-MAD's lowest. r²SCAN relaxed 13 forms, and the lowest that kept both leads' crystals whole is given. The faces, their orientation and the repeat were chosen, and the foreign atoms were kept at the join and from forming a gas's molecules, so their loss wasn't tried.", "resistance": "Landauer transmission at zero bias between two semi-infinite perfect crystals, from plane-wave PAW DFT in our DFT code, in r²SCAN, PBEsol, LAK (the meta-GGA of Lebeda, Aschebrock and Kümmel) and PBEsol+SOC (with spin–orbit coupling), all on one structure. The junction's potential comes from a slab of 199 atoms, with about 15 Å or more of each crystal, k-points that span 38 Å or more, a Gaussian smearing of 0.1 eV and no search for lower electronic states. Each crystal's potential comes from a bulk run of its own. The plane waves fade out smoothly around 570 eV in r²SCAN, 510 eV in PBEsol, 570 eV in LAK and 510 eV in PBEsol+SOC. The conductance per area, G, is averaged over the electrons' energies at 300 K, with the atoms at rest, and is summed over 74 inequivalent k-points in r²SCAN, on a fixed mesh of 12×12. With G₁ and G₂ the perfect crystals' ballistic conductances, the specific resistance is 1/G − (1/G₁ + 1/G₂)/2, a formula that takes the arriving electrons' directions to be randomised. 1 fΩ m² is 10⁻¹⁵ Ω m².", "adhesion": "The work of separation is the least that was found for a cut at the join, with the foreign atoms free to take any place on either face, so a fast crack may need more. The leads' atoms only relax after each such move, though that can rebuild a face. None comes from or goes to the bulk on parting, so the faces keep any vacancies of the join. The potentials relaxed 868 partings, and r²SCAN their best 6. Those came from two independent searches, whose works differed by 0.02 J/m² (2.6%). They tried other places for the foreign atoms only in cuts that ran among them or within about a plane of the nearest, though then from any depth, and only relaxed the other cuts. Each half keeps the stack's plane lattice, and was shaken and relaxed by r²SCAN, with no other search for reconstructions. The energies are single points with 24 k-points and 0.15 eV of smearing, extrapolated to none, each with a search for lower electronic states, which tries other magnetic orders in r²SCAN only. PBEsol and RPBE use r²SCAN's structures, scaled evenly to their own mean volume of the two leads."}, "checks_and_errors": {"resistance": "This method missed its lab check. On sharp joins of 27 pairs of elemental metals, the main method differed from the resistances measured in cold, mostly sputtered multilayers by a factor of 1.8 on average, with 16 too high, and several off by over threefold. A magnet counted by a quarter of the sum of its two spins' resistances. Without the 4 pairs that mix most in those samples the mean factor was 1.6. Where two pairs' measurements differ by over 75%, it ordered them rightly 83% of the time. Through a layer of h-BN it was many orders of magnitude under the one measurement, whose transferred sheet may not have been in clean contact. We found no usable measurement for a conducting liner, a residue or a compound's join. As a second code, SIESTA with TBtrans repeated 88 of our smaller junctions in PBEsol, on the same structures and by the same formula. Of those, 53 had a liner or residue, and 81 were drawn at random. It gave no result on 2 more. It hadn't finished 2 more. Our DFT code's whole resistance differed from SIESTA's by a median 1.9%, and by at most 17%.", "adhesion": "Works of adhesion missed our lab check, on 12 similar pairs, nearly all with Cu. Clean cells at 0 K differed from the measurements, most of which were made hot, by 99% of their size on average (10 too high).", "our_tests_of_these_stacks": "In 12 stacks, longer leads with refined k-points moved the resistance by under 4%, but by 9% through graphene. In eight, denser k-points moved the work by under 1%. The structure is far less sure. Nearly tied forms have differed twofold in resistance. In ten such joins a repeat of 1.6 to 2 times the area, with nearly the same amount, changed the resistance by a median 11% and by up to 33%. It changed the work by a median 11% and by up to 43%, except that the weakest join's doubled. Those changes include any misses of the searches. In 12 drawn at random, a search of twice the effort from another seed ended over 0.01 J/m² lower twice and higher twice, by up to 0.09 J/m² (about 4% of a typical work). ", "limits": "A join with foreign atoms is in the lowest form that was found with the conductors' faces free to rearrange, and not as a process would leave it. Leads of one conductor are aligned or twinned, so their clean join has no ordinary grain boundary and little or no resistance, whereas two conductors' has its own. The repeat is too small for wide islands. Semilocal functionals can make an oxide or a halide conduct too well."}, "layers_in_r²SCAN": {"lower PtSi": {"crystal": "MnP type", "axes_of_its_indices_A": [5.6, 3.6, 6.0], "surface_cells": 2, "principal_strains_in_the_plane_percent": [0.0, 0.0], "strain_along_the_normal_percent": 0.0}, "F": {"atoms": {"F": 5}, "atoms_per_nm2": 7.5, "range_of_their_heights_A": 1.65}, "upper PtSi": {"crystal": "MnP type", "axes_of_its_indices_A": [5.6, 3.6, 6.0], "surface_cells": 2, "principal_strains_in_the_plane_percent": [0.0, 0.0], "strain_along_the_normal_percent": 0.0, "least_angle_between_its_closest_rows_and_those_of_the_crystal_below_deg": 0}, "the_conductor's_atoms_at_the_join_beyond_two_perfect_faces": 2}, "resistance": {"by_method": {"r²SCAN": {"specific_resistance_fOhm_m2": 4.18, "conductance_per_fOhm_m2": 0.1537, "perfect_crystal's_ballistic_conductance_per_fOhm_m2": 0.429, "percent_of_channels_reflected": 64.2, "change_in_the_resistance_on_every_other_k_point_percent": 2.6}, "PBEsol": {"specific_resistance_fOhm_m2": 4.1, "conductance_per_fOhm_m2": 0.1559, "perfect_crystal's_ballistic_conductance_per_fOhm_m2": 0.431, "percent_of_channels_reflected": 63.9, "change_in_the_resistance_on_every_other_k_point_percent": 2.4}, "LAK": {"specific_resistance_fOhm_m2": 4.29, "conductance_per_fOhm_m2": 0.1505, "perfect_crystal's_ballistic_conductance_per_fOhm_m2": 0.426, "percent_of_channels_reflected": 64.7, "change_in_the_resistance_on_every_other_k_point_percent": 2.2}, "PBEsol+SOC": {"specific_resistance_fOhm_m2": 4.14, "conductance_per_fOhm_m2": 0.151, "perfect_crystal's_ballistic_conductance_per_fOhm_m2": 0.403, "percent_of_channels_reflected": 62.6, "change_in_the_resistance_on_every_other_k_point_percent": -0.9}}, "range_across_methods_as_percent_of_their_mean": 4.8, "what_it_adds_to_a_via_of_10_by_10_nm_in_r²SCAN_ohm": 41.8}, "adhesion": {"the weakest cut": {"work_of_separation_J_m2": {"r²SCAN": 0.83, "PBEsol": 0.8, "RPBE": 0.34}, "F_atoms_on_each_half": {"lower": 2, "upper": 3}, "outer_layers_of_each_relaxed_half_ending_at_its_face": {"lower": "4 Pt + 4 Si / 5 Pt + 3 Si (over 0.7 Å) / 2 F + 1 Si", "upper": "4 Pt + 4 Si / 2 F + 1 Si / 1 F"}, "work_functions_of_the_parted_faces_in_r²SCAN_eV": {"lower half": 5.37, "upper half": 5.66}}}, "other_low_forms": [{"r²SCAN_energy_over_the_given_form_J_m2": 0.047, "r²SCAN_specific_resistance_fOhm_m2": 4.17, "doubts": ["Some of these results are doubtful; see the notes after them."], "notes_on_the_results": {"doubts": ["In r²SCAN: a crystal's potential in the slab strays from its bulk's by over 0.15 eV somewhere, so the slab may be too short."]}}, {"r²SCAN_energy_over_the_given_form_J_m2": 0.075, "r²SCAN_specific_resistance_fOhm_m2": 5.47}], "with_copper_for_comparison": {"Cu(111) | about 7.5 F atoms per nm² | Cu(111)": {"specific_resistance_fOhm_m2": {"r²SCAN": 1.11, "PBEsol": 1.05, "LAK": 1.14}, "work_of_separation_J_m2": {"r²SCAN": 1.47, "PBEsol": 1.47, "RPBE": 0.62}, "notes": ["On parting, 1 Cu of the leads moved by over 1 Å (up to 2.7), and the work includes whatever that rebuilding gains."]}}, "bonds_and_charges_in_r²SCAN": {"F": {"its_atoms": {"F": {"atoms": 5, "mean_bader_charge_e": -0.89}}, "their_neighbours": {"F-F": {"shortest_A": 2.38}, "F-Si": {"shortest_A": 1.59, "within_2.02_A": {"for_each_atom": 1.0, "mean_A": 1.6}}, "F-Pt": {"shortest_A": 2.83}}, "the_leads'_atoms_within_its_range_of_heights": {"Si": {"atoms": 3, "mean_bader_charge_e": 1.43}, "Pt": {"atoms": 1, "mean_bader_charge_e": -1.44}}, "the_leads'_atoms_that_it_touches_beyond_that_range": {"Si": {"atoms": 4, "mean_bader_charge_e": 1.85}}}, "the leads' deeper relaxed planes": {"lower PtSi": {"Pt": {"atoms": 12, "mean_bader_charge_e": -1.19}, "Si": {"atoms": 12, "mean_bader_charge_e": 1.26}}, "upper PtSi": {"Si": {"atoms": 12, "mean_bader_charge_e": 1.28}, "Pt": {"atoms": 12, "mean_bader_charge_e": -1.2}}}, "net_bader_charge_e_per_nm2": {"F": -6.7}}, "notes": ["From the bottom up, the repeat's layers of atoms around the F are 4 Pt + 4 Si / 4 Pt + 3 Si / 2 F + 2 Si + 1 Pt (over 0.8 Å) / 3 F + 1 Si / 4 Pt + 3 Si / 4 Pt + 4 Si, with 1.7, 1.6, 1.1, 1.3 and 1.7 Å between their mean heights. The plane there that the fewest bonds between the leads' atoms cross has 42% as many as in the lower crystal, counting a bond as fading from 2.49 to 2.78 Å.", "On parting, 4 Si + 1 Pt of the leads moved by over 1 Å (up to 3.0), and the work includes whatever that rebuilding gains."], "structure": {"about": "The relaxed slab. Its first 24 atoms and its next 24 are perfect crystal, which the lower and the upper lead continue.", "cell_A": [[8.1829, 0.0, 0.0], [0.4734, 8.1692, 0.0], [0.0, 0.0, 39.0]], "atoms_A": [["Pt", 7.396, 1.799, 10.11], ["Pt", 3.541, 5.884, 10.11], ["Pt", 1.628, 0.217, 10.11], ["Pt", 5.956, 4.301, 10.11], ["Si", 5.935, 6.717, 10.11], ["Si", 1.607, 2.633, 10.11], ["Si", 4.985, 1.96, 10.11], ["Si", 1.13, 6.044, 10.11], ["Pt", 5.772, 0.16, 8.305], ["Pt", 1.917, 4.245, 8.305], ["Pt", 3.357, 1.743, 8.305], ["Pt", 7.685, 5.827, 8.305], ["Si", 7.706, 3.412, 8.305], ["Si", 3.852, 7.496, 8.305], ["Si", 0.0, 0.0, 8.305], ["Si", 4.328, 4.084, 8.305], ["Pt", 7.396, 1.799, 6.5], ["Pt", 3.541, 5.884, 6.5], ["Pt", 1.628, 0.217, 6.5], ["Pt", 5.956, 4.301, 6.5], ["Si", 5.935, 6.717, 6.5], ["Si", 1.607, 2.633, 6.5], ["Si", 4.985, 1.96, 6.5], ["Si", 1.13, 6.044, 6.5], ["Si", 7.141, 6.284, 28.271], ["Si", 2.813, 2.199, 28.271], ["Si", 7.617, 2.872, 28.271], ["Si", 3.762, 6.957, 28.271], ["Pt", 3.783, 4.541, 28.271], ["Pt", 7.638, 0.456, 28.271], ["Pt", 1.369, 6.123, 28.271], ["Pt", 5.223, 2.038, 28.271], ["Si", 2.156, 4.324, 30.076], ["Si", 6.01, 0.239, 30.076], ["Si", 1.679, 7.736, 30.076], ["Si", 5.534, 3.651, 30.076], ["Pt", 5.513, 6.067, 30.076], ["Pt", 1.185, 1.982, 30.076], ["Pt", 7.928, 4.485, 30.076], ["Pt", 3.6, 0.4, 30.076], ["Si", 7.141, 6.284, 31.881], ["Si", 2.813, 2.199, 31.881], ["Si", 7.617, 2.872, 31.881], ["Si", 3.762, 6.957, 31.881], ["Pt", 3.783, 4.541, 31.881], ["Pt", 7.638, 0.456, 31.881], ["Pt", 1.369, 6.123, 31.881], ["Pt", 5.223, 2.038, 31.881], ["Pt", 7.525, 1.576, 17.178], ["Pt", 3.539, 5.762, 17.46], ["Pt", 1.647, 0.04, 17.045], ["Pt", 5.947, 4.155, 17.079], ["Si", 5.292, 4.911, 19.18], ["Si", 8.219, 8.058, 18.864], ["Si", 5.15, 1.934, 17.175], ["Si", 1.124, 5.994, 17.31], ["Pt", 5.706, 0.188, 15.42], ["Pt", 1.868, 4.296, 15.445], ["Pt", 3.345, 1.721, 15.522], ["Pt", 7.646, 5.875, 15.408], ["Si", 7.736, 3.426, 15.558], ["Si", 4.008, 7.384, 15.748], ["Si", 8.577, 8.104, 15.439], ["Si", 4.23, 4.097, 15.535], ["Pt", 7.431, 1.822, 13.698], ["Pt", 3.547, 5.921, 13.749], ["Pt", 1.607, 0.196, 13.655], ["Pt", 5.902, 4.262, 13.728], ["Si", 5.916, 6.693, 13.729], ["Si", 1.617, 2.623, 13.694], ["Si", 4.987, 1.93, 13.726], ["Si", 1.121, 6.06, 13.697], ["Pt", 5.759, 0.166, 11.919], ["Pt", 1.919, 4.263, 11.902], ["Pt", 3.351, 1.753, 11.904], ["Pt", 7.666, 5.831, 11.904], ["Si", 7.696, 3.428, 11.909], ["Si", 3.847, 7.499, 11.928], ["Si", 8.166, 0.006, 11.896], ["Si", 4.33, 4.08, 11.914], ["Si", 7.225, 6.229, 21.119], ["Si", 2.987, 2.18, 21.274], ["Si", 7.673, 2.719, 21.213], ["Si", 3.339, 6.413, 19.739], ["Pt", 3.884, 4.429, 21.046], ["Pt", 7.735, 0.306, 21.243], ["Pt", 1.52, 6.069, 21.168], ["Pt", 5.4, 2.03, 21.391], ["Si", 2.166, 4.32, 22.75], ["Si", 5.919, 0.154, 22.79], ["Si", 1.81, 7.717, 22.81], ["Si", 5.555, 3.724, 22.936], ["Pt", 5.469, 6.102, 22.94], ["Pt", 1.191, 2.016, 22.907], ["Pt", 7.937, 4.523, 22.87], ["Pt", 3.561, 0.499, 23.028], ["Si", 7.154, 6.286, 24.651], ["Si", 2.838, 2.209, 24.704], ["Si", 7.625, 2.877, 24.666], ["Si", 3.754, 6.942, 24.647], ["Pt", 3.752, 4.522, 24.61], ["Pt", 7.616, 0.416, 24.557], ["Pt", 1.388, 6.143, 24.72], ["Pt", 5.283, 2.092, 24.806], ["Si", 2.164, 4.332, 26.451], ["Si", 6.039, 0.25, 26.43], ["Si", 1.67, 7.753, 26.481], ["Si", 5.549, 3.695, 26.528], ["Pt", 5.511, 6.085, 26.449], ["Pt", 1.171, 1.986, 26.461], ["Pt", 7.932, 4.503, 26.489], ["Pt", 3.597, 0.398, 26.472], ["F", 8.214, 3.294, 19.821], ["F", 2.319, 1.507, 19.997], ["F", 4.509, 1.515, 18.577], ["F", 4.314, 7.653, 20.024], ["F", 2.131, 3.239, 18.376], ["Pt", 7.479, 5.833, 18.811], ["Si", 1.596, 2.489, 17.076]]}, "run_times": ["r²SCAN relaxation of a bulk crystal, in our DFT code (8 atoms): 27 s on 16 vCPUs (AMD EPYC).", "r²SCAN relaxation of the bulk crystals on their common plane lattice, in our DFT code (8 atoms): 110 s on 16 vCPUs (Intel Xeon).", "search for the stack's forms with the learned potentials PET-MAD-XS and PET-MAD, 4 runs (117 to 119 atoms): 1,549 to 4,651 s each on 16 vCPUs (AMD EPYC).", "r²SCAN relaxation of the stack, in our DFT code, 13 runs (115 to 121 atoms): 800 to 3,271 s each on 16 vCPUs (AMD EPYC, Intel Xeon).", "r²SCAN single point of a strained bulk crystal, in our DFT code (8 atoms): 144 s on 16 vCPUs (Intel Xeon).", "r²SCAN single point, in our DFT code, 3 runs (119 atoms): 56 to 58 s each on one H100.", "search for the weakest cut with the learned potentials PET-MAD-XS and PET-MAD, 2 runs (119 atoms): 324 to 448 s each on 16 vCPUs (AMD EPYC).", "r²SCAN relaxation of one of the parted halves, in our DFT code, 12 runs (58 to 61 atoms): 96 to 434 s each on 16 vCPUs (AMD EPYC, Intel Xeon, Intel Xeon 6975P-C).", "r²SCAN single point, in our DFT code, 2 runs (59 to 60 atoms): 749 to 861 s each on 16 vCPUs (AMD EPYC).", "PBEsol relaxation of a bulk crystal, in our DFT code (8 atoms): 21 s on 16 vCPUs (AMD EPYC).", "PBEsol single point, in our DFT code, 2 runs (59 to 60 atoms): 513 to 970 s each on 16 vCPUs (AMD EPYC, Intel Xeon).", "RPBE relaxation of a bulk crystal, in our DFT code (8 atoms): 25 s on 16 vCPUs (AMD EPYC).", "RPBE single point, in our DFT code, 2 runs (59 to 60 atoms): 331 to 680 s each on 16 vCPUs (AMD EPYC, Intel Xeon).", "PBEsol single point, in our DFT code (119 atoms): 32 s on one H100.", "RPBE single point, in our DFT code (119 atoms): 33 s on one H100.", "r²SCAN transmission in our DFT code, 3 runs (199 atoms): 81 to 107 s each on one H100.", "PBEsol transmission in our DFT code (199 atoms): 90 s on one H100.", "LAK transmission in our DFT code (199 atoms): 95 s on one H100.", "PBEsol+SOC transmission in our DFT code (199 atoms): 393 s on one H100."]}